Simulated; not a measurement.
{"formula": "CaCuAuGe2", "space_group": "I-4m2", "property": "relaxed structure and formation energy", "method": {"name": "r²SCAN", "program": "dft", "known_error": "On alloys and other crystals with few anions or none in our tests, it missed measured formation enthalpies by 0.05 eV per atom and volumes by 1.5% on average. Its competing phases and elements may have used any of our builds. Put on one zero, their energies agreed within 0.13 meV per atom in nine of ten, but about one magnetic run in fifty ended in another state."}, "notes": ["A learned potential took the relaxation's first steps, and DFT finished it. No distortion of lower symmetry was looked for, except any that an order of spins or orbitals brings, so the crystal may be unstable against one.", "The values with spin–orbit coupling rest on a further run, with no atom moved. All the others leave it out.", "The hull is built from a list of measured and predicted phases of these elements, in the same method. Most of those were relaxed by a learned potential and then loosely by DFT, which in a few left the potential's cell as it was.", "In our tests the cohesive energies of 22 transition metals missed by 0.4 eV per atom on average, and a compound carries its elements' errors in proportion.", "The states at the Fermi level are averaged over about 0.1 eV.", "The formation energy is relative to fcc Ca, fcc Cu, fcc Au and diamond Ge.", "Our list of phases has no other structure of this formula, so none was compared."], "values": {"formation_energy_eV_per_atom": -0.427, "energy_above_hull_meV_per_atom": 45, "cohesive_energy_eV_per_atom": 3.86, "band_gap_eV": 0.0, "states_at_fermi_level_per_eV_per_atom": 0.29, "unenhanced_sommerfeld_coefficient_mJ_per_K2_per_mol_of_atoms": 0.69, "density_g_per_cm3": 7.85, "volume_Å3_per_atom": 18.86, "magnetic_order": "none", "formation_energy_with_spin_orbit_eV_per_atom": -0.437, "band_gap_with_spin_orbit_eV": 0.0, "states_at_fermi_level_with_spin_orbit_per_eV_per_atom": 0.3, "dimensions_of_bonding": 3, "is_polar": false, "nearest_neighbours_Å": {"Ge–Ge": 2.45, "Au–Ge": 2.54, "Cu–Ge": 2.54, "Ca–Ge": 3.25}, "neighbours": {"Ca": "8 Ge at 3.25 Å, 4 Cu at 3.36 Å and 4 Au at 3.36 Å", "Cu": "4 Ge at 2.54 Å, 4 Au at 3.01 Å and 4 Ca at 3.36 Å", "Au": "4 Ge at 2.54 Å, 4 Cu at 3.01 Å and 4 Ca at 3.36 Å", "Ge": "1 Ge at 2.45 Å, 2 Cu at 2.54 Å, 2 Au at 2.54 Å and 4 Ca at 3.25 Å"}, "lowest_mixture_of_other_formulas": [{"formula": "CaAuGe", "space_group": "Pnma", "share_of_atoms": 0.6, "formation_energy_eV_per_atom": -0.788, "structure_is_from": "the Materials Project"}, {"formula": "Cu", "share_of_atoms": 0.2}, {"formula": "Ge", "share_of_atoms": 0.2}], "energy_above_that_mixture_meV_per_atom": 45}, "structure": {"cell": {"a": 4.257, "c": 10.406}, "sites": [["Ca", "2a", 0, 0, 0], ["Cu", "2c", 0, 0.5, 0.25], ["Au", "2d", 0, 0.5, 0.75], ["Ge", "4e", 0, 0, 0.3824]], "relaxed_in": "r²SCAN", "before_relaxation": {"source": "a calculated one from the Alexandria database", "space_group": "I-4m2", "cell": {"a": 4.301, "c": 10.549}, "sites": [["Ca", "2a", 0, 0, 0], ["Cu", "2c", 0, 0.5, 0.25], ["Au", "2d", 0, 0.5, 0.75], ["Ge", "4e", 0, 0, 0.3831]]}}, "notes_on_the_results": {"notes": ["No lower state came from starting with parallel spins."]}, "run_times": {"relaxation_and_ground_state": ["The learned potential PET-MAD, first guess at the structure, which DFT may not use (5 atoms): 12 s on 4 vCPUs (AMD EPYC).", "r²SCAN single point, 5 runs (5 atoms): from 11 s (128 k-points, spin-polarised) to 28 s (972 k-points) on 4 vCPUs (Intel Xeon), summing to 91 s.", "r²SCAN relaxation, 2 runs (5 atoms): 35 s (400 k-points, 6 steps) and 42 s (972 k-points, 5 steps) on 4 vCPUs (Intel Xeon).", "r²SCAN single point with band energies (5 atoms, 512 k-points, bands at 210 k-points): 36 s on 4 vCPUs (Intel Xeon).", "r²SCAN single point with density of states (5 atoms, 243 k-points, 1,944-point k-mesh for the density of states): 21 s on 4 vCPUs (Intel Xeon).", "r²SCAN+SOC single point with density of states (5 atoms, 243 k-points, 1,944-point k-mesh for the density of states): 13 s on 16 vCPUs (AMD EPYC).", "Together these used 19 vCPU-minutes."]}}